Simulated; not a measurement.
{"formula": "ZrO2", "space_group": "Pbca", "property": "point defect", "of": {"defect": "O vacancy", "site": ["O", "8c", 0.1277, 0.7104, 0.3742]}, "method": {"name": "r²SCAN supercell at one k-point, searched from several starting structures in PBEsol, corrected for its size, and set against HSE06's band edges", "program": "VASP 6.6.1, with our DFT code for the band edges and the permittivity, and pydefect 0.10.1 for the correction", "known_error": "Seven anion vacancies' levels were 0.6 eV from measured ones on average; formation energies were 0.5 eV off for Schottky and Frenkel pairs, nearly all in halides, and a like calculation of neutral oxygen vacancies was 0.8 eV off."}, "notes": ["The remaining notes are on the crystal's structure and ground state.", "The gap in r²SCAN is typically 20 to 30% too narrow, by our tests."], "caution": "Some of these results are doubtful; see the notes after them.", "values": {"host_band_gap_eV": 5.38, "stable_charges": [2, 1, 0], "further_charges_may_be_stable": true, "transition_levels": [{"charges": "+2/+1", "above_valence_band_eV": 3.65, "below_conduction_band_eV": 1.73}, {"charges": "+1/0", "above_valence_band_eV": 4.14, "below_conduction_band_eV": 1.24}], "formation_energy_with_fermi_level_at_valence_band_top_eV": {"+2": -6.6, "+1": -2.95, "0": 1.19}, "formation_energy_with_fermi_level_in_mid_gap_eV": -1.22, "growth_for_these_energies": {"favours_the_defect": "most", "chemical_potentials_from_elements_at_0_K_eV": {"O": -5.38}, "in_equilibrium_with": ["solid ZrO (structure by analogy)"]}, "opposite_growth": {"chemical_potentials_from_elements_at_0_K_eV": {"O": -1.1}, "in_equilibrium_with": ["O₂ gas at 1000 K and 1 bar"], "adds_to_formation_energy_eV": 4.28}, "unpaired_electrons": {"+2": 0, "+1": 1, "0": 0}, "capture_of_a_carrier": {"charge_before": 1, "captures": "hole", "zero_phonon_line_eV": 3.65, "relaxation_energy_eV": 1.06, "mean_phonon_energy_meV": 51, "huang_rhys_factor": 20.6, "classical_barrier_to_nonradiative_capture_eV": 1.58, "emission_peak_if_radiative_eV": 2.59, "emission_width_at_300_K_eV": 0.63}}, "structure": {"cell": {"a": 5.099, "b": 10.092, "c": 5.27}, "sites": [["Zr", "8c", 0.247, 0.1156, 0.0342], ["O", "8c", 0.0021, 0.0222, 0.7388], ["O", "8c", 0.1277, 0.7104, 0.3742]], "relaxed_in": "r²SCAN", "starting_structure": "a calculated one from the Materials Project"}, "ground_state": {"method": "r²SCAN", "program": "our DFT code", "energy_above_hull_meV_per_atom": 13, "magnetic_order": "none"}, "notes_on_the_results": {"notes": ["Charges from +2 to 0 were calculated, in a supercell of 96 atoms whose images lie 10.5 Å apart. There, at one mean-value k-point, away from Γ, VASP relaxed seven defect structures with PBEsol, and then, with r²SCAN, the best at each charge that the defect held. A relaxation stops, often at its first step in the second functional, once it is predicted to gain under 4 meV more in the first or 8 meV in the second, and that gain is counted. One that runs out of steps may have up to 50 meV left. The size correction (after Kumagai and Oba) uses a static permittivity of 22 to 28 by axis. Of two sites it is on the one that is lowest at a charge of +2, by 0.09 eV in PBEsol. Its other charges were started only there, and on another site its levels may differ.", "Aligned by the mean electrostatic potential, HSE06's valence-band top lies 0.73 eV below r²SCAN's, and its conduction-band bottom 0.37 eV above r²SCAN's, whose gap is 4.27 eV with the supercell's settings. Unless it is said below, a deep level stays put while those edges move, so its depth changes by that edge's shift.", "At a charge of +2, its 3 nearest Zr (at first 2.05 to 2.19 Å away) move about 0.25 Å outwards. At a charge of +1, with one unpaired electron and 63% of the atoms' spin on three Zr, its 3 nearest Zr (at first 2.05 to 2.19 Å away) move about 0.1 Å outwards. At a charge of 0, its 3 nearest Zr (at first 2.05 to 2.19 Å away) move by under 0.05 Å on average.", "At a charge of +1 the defect can capture a hole from the valence-band top, which frees 3.65 eV. The atoms then move, by 2.8 amu^½ Å in mass-weighted distance, and give 1.06 eV to phonons, so the emission peaks at 2.59 eV. Of that relaxation, 0.29 eV is the correction for the cell's size, mostly for the ions' polarisation beyond it. The motion and its forces are only those within the cell. By the forces that set off that motion, the phonons' mean energy is 51 meV, and so the Huang–Rhys factor is 21. That makes the band 0.55 eV wide at half its height in the cold, and 0.63 eV at 300 K. The two states' parabolas cross 1.6 eV up, which is the classical barrier to capture without light. Any error in HSE06's gap passes into these energies. Stiff modes rule the phonons' mean energy, so the Huang–Rhys factor is a lower bound. The hole is taken from its band's edge, though by this method it first traps itself in this crystal, by 0.59 eV, which would lower the zero-phonon line by as much. In our tests in GaN, this method's emission peaks were 0.15 to 0.9 eV too low.", "No run was made at a negative charge, since the search stops where PBEsol shows no level of the defect's own for more electrons, so such a state isn't ruled out.", "O₂ is taken as no richer than at 1000 K and 1 bar, and all else is at 0 K. With the Fermi level less than 3.30 eV above the valence-band top its energy is below zero, so it would form until it had pushed the Fermi level back.", "HSE06 often makes so wide a gap too narrow, by a few tenths of an eV or, in the widest, by over 2 eV, so levels may lie further from one edge or both than is given, and one just inside the true gap may be missed. The edges' error also passes into the formation energies of charged states, and of those with a shallow or localised carrier.", "The remaining notes are on the crystal's structure and ground state.", "The crystal lies 13 meV per atom above another structure of this formula, a measured one (COD 2300296) in space group P2_1/c."]}, "run_times": {"this_property": ["Our DFT code, r²SCAN single point (24 atoms, 48 k-points): 15 s on 4 vCPUs (AMD EPYC).", "Our DFT code, HSE06 single point with band energies (24 atoms, 18 k-points, bands at 3 k-points): 66 s on 16 vCPUs (AMD EPYC).", "Our DFT code, r²SCAN single point with band energies (24 atoms, 64 k-points, bands at 4 k-points): 18 s on 4 vCPUs (AMD EPYC).", "Our DFT code, r²SCAN DFPT Γ-point phonons, permittivity and Born charges with their ground state (24 atoms, 48 k-points, further k-points of its own for the field's response): 71 s on 16 vCPUs (AMD EPYC).", "pydefect, finite-size charge corrections, 9 runs: 2 to 3 s each on 4 vCPUs (AMD EPYC), summing to 21 s.", "Its runs, timed or not, include those on the perfect crystal, and any on an element, but not those behind its hull of competing phases."]}}